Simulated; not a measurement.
{"series": "the step X–H → bare X + H in a nearby bond (X is the site's own atom), at the dangling bonds in a stack of HfO₂/SiO₂ on Si₀.₅Ge₀.₅(001)", "what_changes": "the site", "about": "These values are gathered from the members' own records, and the series may have further members that aren't given here. A pair of members is compared in the methods that have both. The methods disagree on it if two put it in opposite orders, each by more than any stated margin, and it's otherwise too close to tell if one is within that margin. Signs are counted likewise. A percentage is null where the mean size is within the margin. Agreement between methods doesn't show that they're right.", "quantities": [{"quantity": "the barrier from the start, in eV", "methods_and_checks": ["Plane-wave PAW DFT, with waves that fade out about a cutoff of 510 eV and end at 561, the one k-point (¼, ¼, ¼) and 0.01 eV of Gaussian smearing. A learned potential proposed each route, and r²SCAN and HSE06 each relaxed its ends and its elastic band, unless a member's note says otherwise. The other hybrids are single points on HSE06's path, and the other functionals on r²SCAN's. Each member has its own lowest route, so the partner atoms can differ, as well as what the series changes. A route has a start and an end. Each is this route's own local minimum, with the reactants or the products side by side, and their lowest form can lie well under it. Against 10 measured activation energies of H₂'s reaction with dangling bonds and of the H's loss, with zero-point terms, HSE06 was 0.35 eV off on average (16% of their size). That missed our marks, but beat predicting no change between like cases. The others' mean misses were: HISS 0.36 eV (17%), r²SCAN 0.39 eV (18%). At the Si and Ge of a channel, its barriers counted from H₂ in the gas were on average 0.33 eV too low (21%), and its energies to free an H atom 0.48 eV too high (18%). Some of the measured barriers count from H₂ dissolved in the oxide, which could move that first error by 0.1 eV (6%) either way. Those are all in Si, SiGe, SiC or SiO₂, and no other material's, passivant's or step's energy was checked."], "members": [{"member": "a dangling bond on Si, backed by one Ge, one O and one Si, at H102, 0.7 Å into the Si₀.₅Ge₀.₅ from interface 1, the upper (001) face of Si₀.₅Ge₀.₅ under SiO₂", "HSE06": 3.16, "HISS": 3.43, "r²SCAN": 3.08, "RPBE": 2.91}, {"member": "a dangling bond on Si, backed by one Ge, one O and one Si, at H114, 0.4 Å into the Si₀.₅Ge₀.₅ from interface 4, the lower (001) face of Si₀.₅Ge₀.₅ under SiO₂", "note": "In HSE06 and r²SCAN H290 ends on Si1 alone, and not midway in a bond.", "HSE06": 2.83, "HISS": 3.12, "r²SCAN": 2.75, "RPBE": 2.52}, {"member": "a dangling bond on Si, backed by two Si and one Ge, at H104, 0.5 Å into the Si₀.₅Ge₀.₅ from interface 1, the upper (001) face of Si₀.₅Ge₀.₅ under SiO₂", "note": "In r²SCAN another route's end, with the products placed otherwise, lies 0.54 eV under this one's, so the barrier from there is that much higher.", "HSE06": 2.53, "HISS": 2.81, "r²SCAN": 2.44, "RPBE": 2.29}], "agreement": {"margin": 0.05, "all methods": {"on_each_member's_sign": {"agree": 3, "disagree": 0}, "on_each_pair's_order": {"agree": 3, "disagree": 0}}, "HISS against HSE06": {"on_each_member's_sign": {"agree": 3, "disagree": 0}, "on_each_pair's_order": {"agree": 3, "disagree": 0}, "mean_difference": 0.28, "mean_absolute_difference_as_percent_of_the_mean_size": 9.9, "mean_absolute_difference_in_changes_between_members_as_percent_of_their_mean_size": 3.2}, "r²SCAN against HSE06": {"on_each_member's_sign": {"agree": 3, "disagree": 0}, "on_each_pair's_order": {"agree": 3, "disagree": 0}, "mean_difference": -0.0833, "mean_absolute_difference_as_percent_of_the_mean_size": 2.9, "mean_absolute_difference_in_changes_between_members_as_percent_of_their_mean_size": 1.6}, "RPBE against HSE06": {"on_each_member's_sign": {"agree": 3, "disagree": 0}, "on_each_pair's_order": {"agree": 3, "disagree": 0}, "mean_difference": -0.267, "mean_absolute_difference_as_percent_of_the_mean_size": 9.4, "mean_absolute_difference_in_changes_between_members_as_percent_of_their_mean_size": 11.1}}}, {"quantity": "the reverse barrier, in eV", "methods_and_checks": ["Plane-wave PAW DFT, with waves that fade out about a cutoff of 510 eV and end at 561, the one k-point (¼, ¼, ¼) and 0.01 eV of Gaussian smearing. A learned potential proposed each route, and r²SCAN and HSE06 each relaxed its ends and its elastic band, unless a member's note says otherwise. The other hybrids are single points on HSE06's path, and the other functionals on r²SCAN's. Each member has its own lowest route, so the partner atoms can differ, as well as what the series changes. A route has a start and an end. Each is this route's own local minimum, with the reactants or the products side by side, and their lowest form can lie well under it. Against 10 measured activation energies of H₂'s reaction with dangling bonds and of the H's loss, with zero-point terms, HSE06 was 0.35 eV off on average (16% of their size). That missed our marks, but beat predicting no change between like cases. The others' mean misses were: HISS 0.36 eV (17%), r²SCAN 0.39 eV (18%). At the Si and Ge of a channel, its barriers counted from H₂ in the gas were on average 0.33 eV too low (21%), and its energies to free an H atom 0.48 eV too high (18%). Some of the measured barriers count from H₂ dissolved in the oxide, which could move that first error by 0.1 eV (6%) either way. Those are all in Si, SiGe, SiC or SiO₂, and no other material's, passivant's or step's energy was checked."], "members": [{"member": "a dangling bond on Si, backed by one Ge, one O and one Si, at H102, 0.7 Å into the Si₀.₅Ge₀.₅ from interface 1, the upper (001) face of Si₀.₅Ge₀.₅ under SiO₂", "HSE06": 0.85, "HISS": 0.95, "r²SCAN": 0.84, "RPBE": 0.77}, {"member": "a dangling bond on Si, backed by one Ge, one O and one Si, at H114, 0.4 Å into the Si₀.₅Ge₀.₅ from interface 4, the lower (001) face of Si₀.₅Ge₀.₅ under SiO₂", "note": "In HSE06 and r²SCAN H290 ends on Si1 alone, and not midway in a bond.", "HSE06": 1.0, "HISS": 1.1, "r²SCAN": 1.04, "RPBE": 0.84}, {"member": "a dangling bond on Si, backed by two Si and one Ge, at H104, 0.5 Å into the Si₀.₅Ge₀.₅ from interface 1, the upper (001) face of Si₀.₅Ge₀.₅ under SiO₂", "note": "In r²SCAN another route's end, with the products placed otherwise, lies 0.54 eV under this one's, so the barrier from there is that much higher.", "HSE06": 0.67, "HISS": 0.78, "r²SCAN": 0.63, "RPBE": 0.49}], "agreement": {"margin": 0.05, "all methods": {"on_each_member's_sign": {"agree": 3, "disagree": 0}, "on_each_pair's_order": {"agree": 3, "disagree": 0}}, "HISS against HSE06": {"on_each_member's_sign": {"agree": 3, "disagree": 0}, "on_each_pair's_order": {"agree": 3, "disagree": 0}, "mean_difference": 0.103, "mean_absolute_difference_as_percent_of_the_mean_size": 12.3, "mean_absolute_difference_in_changes_between_members_as_percent_of_their_mean_size": 3.0}, "r²SCAN against HSE06": {"on_each_member's_sign": {"agree": 3, "disagree": 0}, "on_each_pair's_order": {"agree": 3, "disagree": 0}, "mean_difference": -0.00333, "mean_absolute_difference_as_percent_of_the_mean_size": 3.6, "mean_absolute_difference_in_changes_between_members_as_percent_of_their_mean_size": 24.2}, "RPBE against HSE06": {"on_each_member's_sign": {"agree": 3, "disagree": 0}, "on_each_pair's_order": {"agree": 3, "disagree": 0}, "mean_difference": -0.14, "mean_absolute_difference_as_percent_of_the_mean_size": 16.7, "mean_absolute_difference_in_changes_between_members_as_percent_of_their_mean_size": 30.3}}}, {"quantity": "the reaction energy, in eV", "methods_and_checks": ["Plane-wave PAW DFT, with waves that fade out about a cutoff of 510 eV and end at 561, the one k-point (¼, ¼, ¼) and 0.01 eV of Gaussian smearing. A learned potential proposed each route, and r²SCAN and HSE06 each relaxed its ends and its elastic band, unless a member's note says otherwise. The other hybrids are single points on HSE06's path, and the other functionals on r²SCAN's. Each member has its own lowest route, so the partner atoms can differ, as well as what the series changes. A route has a start and an end. Each is this route's own local minimum, with the reactants or the products side by side, and their lowest form can lie well under it. Against 10 measured activation energies of H₂'s reaction with dangling bonds and of the H's loss, with zero-point terms, HSE06 was 0.35 eV off on average (16% of their size). That missed our marks, but beat predicting no change between like cases. The others' mean misses were: HISS 0.36 eV (17%), r²SCAN 0.39 eV (18%). At the Si and Ge of a channel, its barriers counted from H₂ in the gas were on average 0.33 eV too low (21%), and its energies to free an H atom 0.48 eV too high (18%). Some of the measured barriers count from H₂ dissolved in the oxide, which could move that first error by 0.1 eV (6%) either way. Those are all in Si, SiGe, SiC or SiO₂, and no other material's, passivant's or step's energy was checked."], "members": [{"member": "a dangling bond on Si, backed by one Ge, one O and one Si, at H102, 0.7 Å into the Si₀.₅Ge₀.₅ from interface 1, the upper (001) face of Si₀.₅Ge₀.₅ under SiO₂", "HSE06": 2.3, "HISS": 2.49, "r²SCAN": 2.24, "RPBE": 2.14}, {"member": "a dangling bond on Si, backed by one Ge, one O and one Si, at H114, 0.4 Å into the Si₀.₅Ge₀.₅ from interface 4, the lower (001) face of Si₀.₅Ge₀.₅ under SiO₂", "note": "In HSE06 and r²SCAN H290 ends on Si1 alone, and not midway in a bond.", "HSE06": 1.82, "HISS": 2.02, "r²SCAN": 1.72, "RPBE": 1.68}, {"member": "a dangling bond on Si, backed by two Si and one Ge, at H104, 0.5 Å into the Si₀.₅Ge₀.₅ from interface 1, the upper (001) face of Si₀.₅Ge₀.₅ under SiO₂", "note": "In r²SCAN another route's end, with the products placed otherwise, lies 0.54 eV under this one's, so the barrier from there is that much higher.", "HSE06": 1.87, "HISS": 2.03, "r²SCAN": 1.8, "RPBE": 1.8}], "agreement": {"margin": 0.05, "all methods": {"on_each_member's_sign": {"agree": 3, "disagree": 0}, "on_each_pair's_order": {"agree": 2, "disagree": 0, "too_close_to_tell": 1}}, "HISS against HSE06": {"on_each_member's_sign": {"agree": 3, "disagree": 0}, "on_each_pair's_order": {"agree": 2, "disagree": 0, "too_close_to_tell": 1}, "mean_difference": 0.183, "mean_absolute_difference_as_percent_of_the_mean_size": 9.2, "mean_absolute_difference_in_changes_between_members_as_percent_of_their_mean_size": 8.3}, "r²SCAN against HSE06": {"on_each_member's_sign": {"agree": 3, "disagree": 0}, "on_each_pair's_order": {"agree": 2, "disagree": 0, "too_close_to_tell": 1}, "mean_difference": -0.0767, "mean_absolute_difference_as_percent_of_the_mean_size": 3.8, "mean_absolute_difference_in_changes_between_members_as_percent_of_their_mean_size": 8.3}, "RPBE against HSE06": {"on_each_member's_sign": {"agree": 3, "disagree": 0}, "on_each_pair's_order": {"agree": 2, "disagree": 0, "too_close_to_tell": 1}, "mean_difference": -0.123, "mean_absolute_difference_as_percent_of_the_mean_size": 6.2, "mean_absolute_difference_in_changes_between_members_as_percent_of_their_mean_size": 18.7}}}, {"quantity": "the top's height over the separated reactants, with the site neutral, any molecule in the gas and any carrier at the band edge of Si₀.₅Ge₀.₅, in eV", "methods_and_checks": ["Plane-wave PAW DFT, with waves that fade out about a cutoff of 510 eV and end at 561, the one k-point (¼, ¼, ¼) and 0.01 eV of Gaussian smearing. A learned potential proposed each route, and r²SCAN and HSE06 each relaxed its ends and its elastic band, unless a member's note says otherwise. The other hybrids are single points on HSE06's path, and the other functionals on r²SCAN's. Each member has its own lowest route, so the partner atoms can differ, as well as what the series changes. A route has a start and an end. Each is this route's own local minimum, with the reactants or the products side by side, and their lowest form can lie well under it. Against 10 measured activation energies of H₂'s reaction with dangling bonds and of the H's loss, with zero-point terms, HSE06 was 0.35 eV off on average (16% of their size). That missed our marks, but beat predicting no change between like cases. The others' mean misses were: HISS 0.36 eV (17%), r²SCAN 0.39 eV (18%). At the Si and Ge of a channel, its barriers counted from H₂ in the gas were on average 0.33 eV too low (21%), and its energies to free an H atom 0.48 eV too high (18%). Some of the measured barriers count from H₂ dissolved in the oxide, which could move that first error by 0.1 eV (6%) either way. Those are all in Si, SiGe, SiC or SiO₂, and no other material's, passivant's or step's energy was checked."], "members": [{"member": "a dangling bond on Si, backed by one Ge, one O and one Si, at H102, 0.7 Å into the Si₀.₅Ge₀.₅ from interface 1, the upper (001) face of Si₀.₅Ge₀.₅ under SiO₂", "HSE06": 3.16, "HISS": 3.43, "r²SCAN": 3.08, "RPBE": 2.91}, {"member": "a dangling bond on Si, backed by one Ge, one O and one Si, at H114, 0.4 Å into the Si₀.₅Ge₀.₅ from interface 4, the lower (001) face of Si₀.₅Ge₀.₅ under SiO₂", "note": "In HSE06 and r²SCAN H290 ends on Si1 alone, and not midway in a bond.", "HSE06": 2.83, "HISS": 3.12, "r²SCAN": 2.75, "RPBE": 2.52}, {"member": "a dangling bond on Si, backed by two Si and one Ge, at H104, 0.5 Å into the Si₀.₅Ge₀.₅ from interface 1, the upper (001) face of Si₀.₅Ge₀.₅ under SiO₂", "note": "In r²SCAN another route's end, with the products placed otherwise, lies 0.54 eV under this one's, so the barrier from there is that much higher.", "HSE06": 2.53, "HISS": 2.81, "r²SCAN": 2.44, "RPBE": 2.28}], "agreement": {"margin": 0.05, "all methods": {"on_each_member's_sign": {"agree": 3, "disagree": 0}, "on_each_pair's_order": {"agree": 3, "disagree": 0}}, "HISS against HSE06": {"on_each_member's_sign": {"agree": 3, "disagree": 0}, "on_each_pair's_order": {"agree": 3, "disagree": 0}, "mean_difference": 0.28, "mean_absolute_difference_as_percent_of_the_mean_size": 9.9, "mean_absolute_difference_in_changes_between_members_as_percent_of_their_mean_size": 3.2}, "r²SCAN against HSE06": {"on_each_member's_sign": {"agree": 3, "disagree": 0}, "on_each_pair's_order": {"agree": 3, "disagree": 0}, "mean_difference": -0.0833, "mean_absolute_difference_as_percent_of_the_mean_size": 2.9, "mean_absolute_difference_in_changes_between_members_as_percent_of_their_mean_size": 1.6}, "RPBE against HSE06": {"on_each_member's_sign": {"agree": 3, "disagree": 0}, "on_each_pair's_order": {"agree": 3, "disagree": 0}, "mean_difference": -0.27, "mean_absolute_difference_as_percent_of_the_mean_size": 9.5, "mean_absolute_difference_in_changes_between_members_as_percent_of_their_mean_size": 9.5}}}]}